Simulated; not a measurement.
{"formula": "GaAl3N4", "space_group": "Cm", "property": "second-order optical susceptibility", "method": {"name": "r²SCAN perturbation theory to third order, for the electrons at low frequency with the ions held", "program": "The DFT code for the response for the crystal's structure, with our own scripts for the figures over directions", "known_error": "In our tests on 17 crystals with gaps over 1.5 eV in r²SCAN, a main entry was typically 15% from the one measured with infrared light and at worst 3 times it, in NaNO₂, and small entries were far rougher."}, "notes": ["The response has local fields but no excitons, and keeps r²SCAN's own gap, which is about 4.1 eV on its k-mesh, though a mesh can miss the band edges.", "d is half of χ⁽²⁾, in Voigt's notation with x along a, y along b and z normal to both. Symmetry, and Kleinman's at low frequency, gives the entries that aren't listed, and all change sign in the inverted crystal.", "A powder's d is Kurtz and Perry's root mean square over orientations, which ignores phase matching. The largest d is a size, without its sign.", "Miller's ratio is the powder's d over the cube of the mean linear susceptibility.", "The remaining notes are on the crystal's structure and ground state.", "The gap in r²SCAN is typically 20 to 30% too narrow, by our tests."], "values": {"powder_d_pm_per_V": 1.07, "largest_d_with_pump_and_harmonic_polarised_alike_pm_per_V": 1.7, "light_polarised_for_that_d": "at θ = 57° from z and φ = 0° from x", "d_pm_per_V": {"d11": -1.45, "d32": -0.8, "d13": -0.78, "d33": -0.24, "d31": -0.2, "d12": -0.11}, "refractive_indices_for_light_polarised": {"along b": 2.108, "along c": 2.108, "at θ = 62° from z and φ = 0° from x": 2.148}, "miller_ratio_pm_per_V": 0.025}, "structure": {"cell": {"a": 11.437, "b": 3.125, "c": 5.41, "beta": 118.23}, "sites": [["Ga", "2a", 0, 0, 0], ["Al", "2a", 0.2479, 0, 0.5825], ["Al", "2a", 0.4992, 0, 0.4999], ["Al", "2a", 0.7503, 0, 0.0836], ["N", "2a", 0.1937, 0, 0.1936], ["N", "2a", 0.4357, 0, 0.7633], ["N", "2a", 0.6886, 0, 0.6899], ["N", "2a", 0.9389, 0, 0.2791]], "relaxed_in": "r²SCAN", "starting_structure": "an ordered model of a disordered alloy, made by putting other elements into a structure from the Materials Project or the Crystallography Open Database and relaxing it with the learned potential PET-OMat"}, "ground_state": {"method": "r²SCAN", "program": "dft", "energy_above_hull_meV_per_atom": 5, "magnetic_order": "none"}, "notes_on_the_results": {"notes": ["The structure was relaxed with older ones."]}, "run_times": {"this_property": ["r²SCAN DFPT Raman tensors and χ⁽²⁾ with their ground state (8 atoms, 75 k-points, further k-points of its own for the field's response): 73 s on 16 vCPUs (Intel Xeon)."]}}